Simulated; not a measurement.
{"material": "amorphous SiO₂/largely crystalline HfO₂ with an oxide layer of 75% Pa and 25% B", "family": "dipole layers between amorphous silica and largely crystalline hafnia", "design": {"dopant": "B", "codopant": "Pa", "share": 75}, "added_cations_1e14_per_cm2": {"B": 1.81, "Pa": 5.44}, "method": "Learned potentials made this structure. NEP89 quenched the two films, and PET-MAD relaxed them, and then, with every mass set to 25 u, melted the middle of the stack at 5000 K, held it at 3200 K for 4.5 ps, cooled it to 1400 K in 9 ps and then to 100 K, and relaxed it. r²SCAN at 500 eV (PAW, Γ point, dipole correction) then relaxed it for up to 12 steps, towards 0.12 eV/Å. Atoms tagged 0 stayed where the potentials put them, and those tagged 2 moved as one body. The undoped stacks' and crystalline oxides' values were calculated beforehand in the DFT code, with the same PAW files. A threshold shift is the vacuum step of a blank, which is the same stack with a layer of HfO₂, less this stack's.", "check_against_measurements": "This method missed its check: for six elements, differences between mean shifts were 0.32 V off, where 0.25 was allowed and predicting no change gives 0.44. That supports a large change's direction, and not its size. The other quantities are unchecked. No measured shift was compared for B. No measured shift was compared for Pa.", "limits": "There is no silicon channel, gate metal or fixed charge, and the layer was put at the interface by hand. The potentials have no explicit long-range electrostatics. PET-MAD's energies favour large dipoles more than r²SCAN's do, so it probably exaggerates differences between layers. The slab's free faces can set its gap. The melt's height is fixed by an assumed volume for each oxide, which the added thickness mostly repeats.", "note": "This is one small glass. Its step scatters from glass to glass by 0.6 to 1.2 V, depending on the layer, so only the mean of many is a prediction. A state's shares are as the DFT code divides it among the atoms, and another division would give other shares.", "zero_of_the_shifts": "The blank only adds HfO₂ to HfO₂, which should shift nothing, yet its vacuum step lies 0.26 ± 0.05 V from that of the stack with no layer, for an unknown cause. So the zero of these shifts is unsure by about that much, and those from the blank were mostly more negative than the measured ones. This layer's mean shift is negative from the blank and positive from the stack with no layer, so the calculation doesn't show which way it moves a threshold.", "threshold_shift_of_all_cells_V": {"mean": -0.244, "standard_error": 0.064, "cells": 126, "mean_from_the_stack_with_no_layer": 0.022}, "r2SCAN": {"vacuum_step_hafnia_less_silica_eV": -2.157, "slab_gap_eV": 2.622, "highest_filled_state_shares": {"Si": 0.0, "O": 0.94, "Hf": 0.05, "B": 0.0, "Pa": 0.01}, "lowest_empty_state_shares": {"Si": 0.0, "O": 0.15, "Hf": 0.03, "B": 0.0, "Pa": 0.82}, "threshold_shift_V": 0.464, "largest_force_left_eV_per_angstrom": 0.591, "dopants": {"B": {"effective_coordination_number": 2.95, "oxygen_bond_angstrom": 1.376, "share_of_its_oxygens_on_Si": 0.5, "share_of_its_oxygens_on_Hf": 0.33}, "Pa": {"effective_coordination_number": 5.2, "oxygen_bond_angstrom": 2.158, "share_of_its_oxygens_on_Si": 0.2, "share_of_its_oxygens_on_Hf": 0.73}}, "Si_O_Si_bridges": 41, "oxygens_on_one_Si": 14, "O_O_bonds": 0}, "structure_from_the_learned_potentials": {"cell_angstrom": [10.5, 10.5, 30.0], "elements": "Si O O O O O Si O O O O O Si Si O Si O O O Si O O O Si O Si Si Si O O Si Si O Si Si Si O O O Si Si O Si O O Si O O O O O Si O Si O O O O Si O Si O Si O O O O O O O O O O O O O O O Hf Hf O O O O O Hf Hf Hf Hf O O O O O O O Hf O Hf Hf O Hf O Hf Hf O O O O O Hf O O O O O O Hf O O O Hf O O Hf Hf O Hf O O Hf O Hf Hf O Hf O O O O O O Hf Hf O O B O B O O O O O Pa O O O O Pa Pa Pa O O O Pa Pa O O O", "tags": "11011111001111111000010010000111011000100000100000101010101000101110011111122212122121211121221121222221222111211212211212111112221221221112221111111111111111111111111111", "positions_angstrom": [[0.322, 1.835, 11.92], [0.804, 8.72, 20.165], [5.498, 1.942, 8.057], [2.476, 8.433, 13.472], [10.316, 0.767, 12.992], [2.435, 7.124, 11.196], [2.08, 6.376, 9.705], [4.342, 4.046, 10.988], [8.62, 5.064, 6.957], [3.021, 6.167, 8.264], [5.95, 8.206, 9.65], [4.074, 5.42, 13.665], [6.265, 8.271, 11.23], [6.539, 1.674, 13.732], [0.067, 8.352, 12.532], [5.224, 6.578, 13.669], [7.675, 0.526, 13.569], [2.45, 4.68, 6.054], [6.457, 4.384, 8.286], [3.416, 8.642, 6.518], [3.221, 0.674, 7.697], [8.278, 5.906, 9.483], [1.993, 8.897, 7.314], [6.089, 3.212, 7.235], [7.422, 5.014, 11.842], [8.752, 9.887, 7.579], [2.376, 6.126, 6.749], [6.188, 8.374, 8.069], [5.011, 3.895, 6.231], [4.262, 1.214, 10.084], [10.332, 4.89, 12.869], [4.977, 0.623, 11.468], [9.232, 0.253, 6.28], [8.343, 6.126, 11.074], [7.512, 4.676, 13.44], [0.744, 7.982, 7.841], [3.233, 3.182, 8.05], [9.786, 8.64, 7.752], [0.912, 7.448, 9.339], [7.53, 5.58, 8.073], [8.826, 3.444, 6.858], [0.48, 1.343, 7.897], [0.002, 1.269, 6.338], [3.533, 9.895, 5.488], [1.736, 4.904, 10.201], [3.462, 3.5, 6.45], [7.404, 2.807, 6.387], [4.726, 8.61, 7.452], [8.807, 0.345, 8.899], [3.287, 2.171, 5.544], [3.703, 5.629, 20.869], [3.953, 1.818, 8.599], [8.156, 10.278, 16.079], [2.821, 0.724, 6.091], [9.078, 4.83, 13.881], [9.991, 2.781, 5.931], [5.708, 1.762, 12.321], [9.069, 2.975, 8.4], [1.632, 8.334, 12.081], [6.768, 6.92, 7.651], [9.789, 1.638, 8.958], [0.836, 6.633, 6.911], [2.269, 8.982, 14.984], [7.237, 9.408, 7.405], [6.028, 9.863, 11.468], [10.112, 1.786, 10.491], [0.22, 3.378, 12.371], [3.229, 7.18, 5.837], [1.272, 0.677, 5.577], [9.845, 5.837, 11.624], [6.81, 7.494, 16.897], [7.796, 7.664, 11.44], [9.064, 7.913, 15.016], [8.892, 5.408, 20.899], [3.736, 3.932, 18.984], [10.045, 5.49, 24.463], [1.988, 5.496, 24.502], [7.556, 3.748, 22.694], [0.134, 4.445, 17.256], [0.84, 0.241, 24.083], [0.668, 9.3, 15.217], [10.083, 3.74, 22.506], [1.989, 8.99, 24.502], [3.028, 2.893, 13.822], [4.79, 5.502, 24.444], [10.31, 10.37, 20.396], [3.421, 8.995, 22.968], [10.185, 3.953, 20.452], [4.581, 0.571, 16.542], [6.107, 9.023, 19.806], [4.791, 2.002, 24.446], [3.758, 9.07, 20.893], [10.082, 7.242, 22.506], [4.831, 7.247, 22.485], [9.042, 2.21, 20.761], [8.342, 7.027, 18.88], [8.673, 5.498, 22.99], [9.163, 3.867, 18.633], [8.673, 1.998, 22.99], [0.841, 7.243, 24.084], [7.558, 7.25, 22.694], [6.081, 0.25, 24.078], [4.79, 9.0, 24.442], [4.964, 0.178, 20.354], [0.842, 3.742, 24.085], [2.302, 0.242, 22.684], [4.83, 3.745, 22.489], [9.309, 5.753, 16.531], [8.782, 0.231, 19.06], [6.087, 5.839, 19.754], [6.083, 3.749, 24.077], [5.082, 9.225, 17.161], [6.555, 3.618, 18.448], [7.23, 5.5, 24.507], [3.696, 1.987, 20.804], [2.305, 3.745, 22.687], [10.046, 8.998, 24.462], [0.053, 7.587, 16.422], [3.261, 2.213, 16.896], [1.992, 1.992, 24.502], [3.685, 7.109, 18.707], [6.083, 7.25, 24.074], [1.114, 1.164, 19.642], [1.202, 3.727, 18.962], [2.356, 5.586, 19.177], [4.438, 7.45, 16.696], [1.924, 1.599, 11.63], [3.422, 1.995, 22.97], [7.233, 2.001, 24.512], [7.554, 0.252, 22.696], [4.829, 7.41, 20.34], [7.23, 9.001, 24.508], [3.421, 5.497, 22.97], [7.96, 2.11, 18.896], [2.302, 7.245, 22.683], [8.672, 9.001, 22.988], [8.861, 8.863, 20.901], [4.021, 0.582, 18.658], [2.285, 5.134, 17.029], [4.829, 0.248, 22.489], [10.05, 1.992, 24.458], [10.081, 0.238, 22.503], [10.002, 7.195, 20.239], [2.686, 2.094, 18.952], [5.368, 7.33, 12.208], [0.838, 3.446, 15.747], [2.453, 0.316, 11.699], [7.066, 3.209, 13.894], [7.782, 0.952, 16.652], [0.953, 5.644, 20.655], [5.254, 5.523, 16.843], [3.671, 0.113, 12.261], [1.286, 5.337, 13.433], [8.464, 2.096, 16.857], [2.871, 4.382, 12.033], [3.204, 10.199, 15.417], [9.802, 8.775, 17.674], [2.356, 7.748, 16.109], [5.63, 1.372, 15.045], [9.301, 9.588, 13.894], [7.227, 5.555, 17.569], [7.695, 9.042, 18.104], [6.32, 1.794, 20.253], [0.562, 6.402, 18.27], [6.673, 0.818, 17.59], [5.379, 3.863, 20.263], [2.893, 3.925, 15.458], [4.858, 7.649, 14.789], [6.609, 5.822, 14.154], [1.748, 9.75, 11.24]]}, "structure_after_r2SCAN": {"cell_angstrom": [10.5, 10.5, 30.0], "elements": "Si O O O O O Si O O O O O Si Si O Si O O O Si O O O Si O Si Si Si O O Si Si O Si Si Si O O O Si Si O Si O O Si O O O O O Si O Si O O O O Si O Si O Si O O O O O O O O O O O O O O O Hf Hf O O O O O Hf Hf Hf Hf O O O O O O O Hf O Hf Hf O Hf O Hf Hf O O O O O Hf O O O O O O Hf O O O Hf O O Hf Hf O Hf O O Hf O Hf Hf O Hf O O O O O O Hf Hf O O B O B O O O O O Pa O O O O Pa Pa Pa O O O Pa Pa O O O", "tags": "11011111001111111000010010000111011000100000100000101010101000101110011111122212122121211121221121222221222111211212211212111112221221221112221111111111111111111111111111", "positions_angstrom": [[0.494, 2.094, 11.833], [1.067, 9.404, 20.221], [5.498, 1.942, 8.057], [2.813, 8.702, 13.376], [10.633, 1.09, 13.012], [2.656, 7.443, 11.06], [2.196, 6.534, 9.72], [4.69, 4.346, 10.849], [8.62, 5.064, 6.957], [3.021, 6.167, 8.264], [5.941, 8.262, 9.642], [4.244, 5.543, 13.616], [6.377, 8.352, 11.181], [6.859, 1.835, 13.488], [0.378, 8.655, 12.492], [5.44, 6.648, 13.616], [7.915, 0.622, 13.352], [2.45, 4.68, 6.054], [6.457, 4.384, 8.286], [3.416, 8.642, 6.518], [3.221, 0.674, 7.697], [8.37, 5.963, 9.421], [1.993, 8.897, 7.314], [6.089, 3.212, 7.235], [7.681, 5.165, 11.778], [8.752, 9.887, 7.579], [2.376, 6.126, 6.749], [6.188, 8.374, 8.069], [5.011, 3.895, 6.231], [4.282, 1.267, 10.095], [10.576, 5.137, 12.753], [5.127, 0.761, 11.446], [9.232, 0.253, 6.28], [8.532, 6.302, 10.98], [7.808, 4.82, 13.356], [0.744, 7.982, 7.841], [3.233, 3.182, 8.05], [9.786, 8.64, 7.752], [0.925, 7.47, 9.342], [7.53, 5.58, 8.073], [8.826, 3.444, 6.858], [0.48, 1.343, 7.897], [0.002, 1.269, 6.338], [3.533, 9.895, 5.488], [1.92, 5.093, 10.354], [3.462, 3.5, 6.45], [7.404, 2.807, 6.387], [4.726, 8.61, 7.452], [8.807, 0.345, 8.899], [3.287, 2.171, 5.544], [3.959, 6.146, 20.706], [3.953, 1.818, 8.599], [8.759, 11.089, 15.895], [2.821, 0.724, 6.091], [9.347, 5.057, 13.821], [9.991, 2.781, 5.931], [6.038, 1.922, 12.07], [9.069, 2.975, 8.4], [1.924, 8.621, 12.003], [6.768, 6.92, 7.651], [9.789, 1.638, 8.958], [0.836, 6.633, 6.911], [2.612, 9.248, 14.89], [7.237, 9.408, 7.405], [6.026, 9.913, 11.468], [10.273, 1.757, 10.461], [0.288, 3.64, 12.155], [3.229, 7.18, 5.837], [1.272, 0.677, 5.577], [10.047, 6.123, 11.555], [7.147, 7.992, 16.81], [7.939, 7.827, 11.3], [9.314, 8.379, 15.115], [9.184, 6.08, 20.812], [3.83, 4.486, 18.728], [10.318, 6.091, 24.345], [2.261, 6.097, 24.384], [7.829, 4.348, 22.576], [0.089, 4.451, 17.03], [1.113, 0.841, 23.965], [1.026, 9.578, 15.142], [10.356, 4.34, 22.387], [2.262, 9.59, 24.384], [3.174, 3.157, 13.776], [5.063, 6.103, 24.326], [10.51, 11.02, 20.284], [3.694, 9.595, 22.849], [10.412, 4.595, 20.354], [4.859, 1.057, 16.326], [6.333, 9.577, 19.607], [5.064, 2.602, 24.327], [4.032, 9.644, 20.776], [10.355, 7.842, 22.388], [5.104, 7.847, 22.367], [9.381, 2.718, 20.66], [8.575, 7.695, 18.822], [8.946, 6.098, 22.872], [9.197, 4.521, 18.692], [8.946, 2.598, 22.872], [1.114, 7.843, 23.966], [7.831, 7.85, 22.576], [6.354, 0.851, 23.959], [5.063, 9.6, 24.323], [5.24, 0.712, 20.217], [1.115, 4.342, 23.966], [2.575, 0.843, 22.566], [5.103, 4.346, 22.371], [9.673, 6.144, 16.582], [8.981, 0.819, 18.905], [6.365, 6.381, 19.727], [6.356, 4.349, 23.959], [5.619, 9.819, 16.971], [6.69, 4.151, 18.452], [7.503, 6.1, 24.389], [3.915, 2.608, 20.609], [2.578, 4.346, 22.569], [10.318, 9.599, 24.344], [0.396, 7.945, 16.458], [3.498, 2.683, 16.676], [2.265, 2.592, 24.384], [3.961, 7.638, 18.56], [6.356, 7.85, 23.956], [1.38, 1.574, 19.28], [1.272, 4.191, 18.769], [2.486, 6.15, 18.931], [4.873, 7.973, 16.605], [2.113, 1.923, 11.556], [3.695, 2.595, 22.852], [7.506, 2.602, 24.394], [7.828, 0.852, 22.577], [5.068, 7.974, 20.202], [7.503, 9.602, 24.39], [3.694, 6.098, 22.852], [8.132, 2.69, 18.905], [2.575, 7.845, 22.564], [8.946, 9.601, 22.87], [9.105, 9.497, 20.779], [4.371, 1.151, 18.483], [1.974, 5.593, 16.79], [5.102, 0.848, 22.37], [10.323, 2.592, 24.34], [10.354, 0.839, 22.385], [10.307, 7.876, 20.167], [2.914, 2.584, 18.686], [5.564, 7.351, 12.151], [1.002, 3.547, 15.551], [2.681, 0.654, 11.702], [7.476, 3.312, 13.705], [8.323, 1.7, 16.52], [1.259, 6.144, 20.527], [5.592, 6.092, 16.956], [3.844, 0.567, 12.4], [1.534, 5.458, 13.374], [9.001, 2.86, 16.856], [3.21, 4.338, 11.895], [3.55, 10.467, 15.349], [10.035, 9.319, 17.548], [2.756, 8.06, 16.027], [5.888, 1.632, 14.761], [9.649, 9.927, 13.875], [7.544, 6.142, 17.759], [7.99, 9.679, 17.828], [6.557, 2.34, 20.208], [0.896, 7.309, 18.374], [7.124, 1.539, 17.299], [5.392, 4.429, 20.12], [2.87, 4.376, 15.282], [5.175, 7.797, 14.692], [6.81, 5.861, 14.085], [2.076, 10.059, 11.19]]}, "run_times": ["melt and quench of 2 cells with the learned potential PET-MAD, 64 runs (170 atoms): 2,174 to 5,826 s each on 4 vCPUs (AMD EPYC, Intel Xeon).", "r²SCAN relaxation, 128 runs (170 atoms): 224 to 2,794 s each on 16 vCPUs (AMD EPYC, Intel Xeon).", "HSE06 single point, 4 runs (170 atoms): 547 to 1,471 s each on 16 vCPUs (AMD EPYC, Intel Xeon)."]}